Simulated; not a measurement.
{"formula": "LaRu2Al2B", "space_group": "P4/mmm", "property": "surface energy and work function", "of": {"face": "(0 0 1)", "termination": "half a plane of La, with Al at 1.42 Å beneath it as cut"}, "method": {"name": "r²SCAN on a slab", "program": "dft", "known_error": "In our r²SCAN tests, work functions were 0.2 eV too low on average and up to 0.7 (37 faces of 16 crystals), and five elements' mean surface energies within 21% of measurement; compounds' are untested."}, "notes": ["The surface stress is rough: in our test on one face of a metal, it went from 0.8 to 1.9 N/m with the mesh and the thickness.", "The cut leaves half of one plane on each side, and a face that ends in a whole plane can have very different values.", "The cut breaks 22.5 La–Al (3.30 Å), 22.5 La–Ru (3.54 Å), 5.6 Al–Al (2.84 Å) and 5.6 La–B (2.84 Å) bonds per nm², for the two new faces together.", "The slab is bare and stoichiometric. A learned potential (PET-OMat) chose its cut and starting positions, from which r²SCAN relaxed it. A reconstruction may have been missed, and no other thickness was tried."], "structure": {"cell": {"a": 4.213, "c": 5.68}, "sites": [["La", "1a", 0, 0, 0], ["Ru", "2e", 0, 0.5, 0.5], ["Al", "2h", 0.5, 0.5, 0.2498], ["B", "1b", 0, 0, 0.5]], "relaxed_in": "r²SCAN", "starting_structure": "a measured one from the Crystallography Open Database", "slab": {"atoms": 36, "thickness_A": 17.0, "surface_cell": {"a": 4.21, "b": 8.43, "gamma": 90.0}}}, "values": {"surface_energy_J_per_m2": 1.54, "work_function_eV": 2.45, "tensile_surface_stress_averaged_over_directions_N_per_m": 1.4, "outer_atoms_move_out_from_slab_middle_A": {"La": -0.32}}, "ground_state": {"method": "r²SCAN", "program": "dft", "energy_above_hull_meV_per_atom": 0, "magnetic_order": "none"}, "notes_on_the_results": {"notes": ["Another cut of this face gives 1.43 J/m², as the mean of its two sides."]}, "run_times": {"this_property": ["The learned potential PET-OMat, first guess at the structure, which DFT may not use (6 atoms): 9 s on 4 vCPUs (AMD EPYC).", "The learned potential PET-OMat, screening and relaxations of candidate slabs, 3 runs (at most 112 atoms): from 39 s (1 face) to 2.8 min (12 faces) on 16 vCPUs (AMD EPYC), summing to 4.2 min.", "r²SCAN relaxation in a fixed cell, 5 runs (cell with vacuum): from 15 s (18 atoms, 81 k-points, 4 steps) to 1.7 min (60 atoms, 27 k-points, 6 steps) on 16 vCPUs (AMD EPYC), summing to 4.4 min.", "r²SCAN single point, 7 runs: from 14 s (18 atoms, 169 k-points, cell with vacuum) to 78 s (60 atoms, 52 k-points, cell with vacuum) on 16 vCPUs (AMD EPYC), summing to 4.5 min.", "r²SCAN single point, 3 runs (6 atoms): from 18 s (2,028 k-points) to 40 s (2,080 k-points) on 4 vCPUs (AMD EPYC), summing to 85 s.", "Together these used 3.6 vCPU-hours.", "These runs were for 5 cuts of its faces together."]}}